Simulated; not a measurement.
{"formula": "Ca4Ag3Zn", "space_group": "Pmm2", "property": "relaxed structure and formation energy", "method": {"name": "r²SCAN", "program": "dft", "known_error": "On alloys and other crystals with few anions or none in our tests, it missed measured formation enthalpies by 0.05 eV per atom and volumes by 1.5% on average. Its competing phases and elements may have used any of our builds. Put on one zero, their energies agreed within 0.13 meV per atom in nine of ten, but about one magnetic run in fifty ended in another state."}, "notes": ["A learned potential took the relaxation's first steps, and DFT finished it. No distortion of lower symmetry was looked for, except any that an order of spins or orbitals brings, so the crystal may be unstable against one.", "The hull is built from a list of measured and predicted phases of these elements, in the same method. Most of those were relaxed by a learned potential and then loosely by DFT, which in a few left the potential's cell as it was.", "In our tests the cohesive energies of 22 transition metals missed by 0.4 eV per atom on average, and a compound carries its elements' errors in proportion.", "The states at the Fermi level are averaged over about 0.1 eV.", "A label such as Ca1 counts that element's sites, in the structure's order.", "The formation energy is relative to fcc Ca, fcc Ag and hcp Zn.", "Our list of phases has no other structure of this formula, so none was compared.", "The relaxed crystal is itself among the listed phases, one from the Materials Project."], "values": {"formation_energy_eV_per_atom": -0.291, "energy_above_hull_meV_per_atom": 6, "cohesive_energy_eV_per_atom": 2.59, "band_gap_eV": 0.0, "states_at_fermi_level_per_eV_per_atom": 0.55, "unenhanced_sommerfeld_coefficient_mJ_per_K2_per_mol_of_atoms": 1.3, "density_g_per_cm3": 4.28, "volume_Å3_per_atom": 26.65, "magnetic_order": "none", "dimensions_of_bonding": 3, "is_polar": true, "nearest_neighbours_Å": {"Ag–Zn": 2.74, "Ag–Ag": 2.83, "Ca–Ag": 3.14, "Ca–Zn": 3.15}, "neighbours": {"Ca1": "3 Ag (2 at 3.14 and 1 at 3.22 Å), 4 Zn at 3.19 Å and 6 Ca (4 at 3.92 and 2 at 3.98 Å)", "Ca2": "2 Zn at 3.15 Å, 5 Ag (4 at 3.19 and 1 at 3.22 Å) and 6 Ca (4 at 3.92 and 2 at 3.98 Å)", "Ca3": "7 Ag (4 at 3.17, 2 at 3.21 and 1 at 3.32 Å) and 6 Ca (4 at 3.92 and 2 at 3.97 Å)", "Ca4": "6 Ag (4 at 3.17 and 2 at 3.21 Å), 1 Zn at 3.30 Å and 6 Ca (4 at 3.92 and 2 at 3.97 Å)", "Ag1 and Ag2": "2 Ag at 2.83 Å (107° apart) and 7 Ca at 3.17 to 3.22 Å", "Ag3": "2 Zn at 2.74 Å (113° apart) and 7 Ca (2 at 3.14, 4 at 3.19 and 1 at 3.32 Å)", "Zn": "2 Ag at 2.74 Å (113° apart) and 7 Ca (2 at 3.15, 4 at 3.19 and 1 at 3.30 Å)"}, "lowest_mixture_of_other_formulas": [{"formula": "CaAg", "space_group": "Pnma", "share_of_atoms": 0.562, "formation_energy_eV_per_atom": -0.308, "structure_is_by_analogy": true}, {"formula": "Ca5Ag3", "space_group": "I4/mcm", "share_of_atoms": 0.25, "formation_energy_eV_per_atom": -0.257, "structure_is_from": "the Materials Project"}, {"formula": "CaZn2", "space_group": "Imma", "share_of_atoms": 0.188, "formation_energy_eV_per_atom": -0.318, "structure_is_from": "the Materials Project"}], "energy_above_that_mixture_meV_per_atom": 6}, "structure": {"cell": {"a": 4.105, "b": 4.562, "c": 11.386}, "sites": [["Ca", "1a", 0, 0, 0], ["Ca", "1b", 0, 0.5, 0.286], ["Ca", "1c", 0.5, 0, 0.5005], ["Ca", "1d", 0.5, 0.5, 0.7863], ["Ag", "1a", 0, 0, 0.717], ["Ag", "1b", 0, 0.5, 0.5692], ["Ag", "1c", 0.5, 0, 0.2086], ["Zn", "1d", 0.5, 0.5, 0.0759]], "relaxed_in": "r²SCAN", "before_relaxation": {"source": "a calculated one from the Materials Project", "space_group": "Pmm2", "cell": {"a": 4.275, "b": 4.447, "c": 11.307}, "sites": [["Ca", "1a", 0, 0, 0], ["Ca", "1b", 0, 0.5, 0.2852], ["Ca", "1c", 0.5, 0, 0.4993], ["Ca", "1d", 0.5, 0.5, 0.7862], ["Ag", "1a", 0, 0, 0.7178], ["Ag", "1b", 0, 0.5, 0.5673], ["Ag", "1c", 0.5, 0, 0.2091], ["Zn", "1d", 0.5, 0.5, 0.0749]]}}, "notes_on_the_results": {"notes": ["The CaAg in the mixture lies 2 meV per atom below a measured form, which is in space group Cmcm (COD 1509163).", "No lower state came from starting with parallel or opposed spins."]}, "run_times": {"relaxation_and_ground_state": ["The learned potential PET-MAD, first guess at the structure, which DFT may not use (8 atoms): 17 s on 4 vCPUs (AMD EPYC).", "r²SCAN single point, 11 runs (8 atoms): from 13 s (168 k-points, light settings) to 52 s (168 k-points, spin-polarised, light settings) on 4 vCPUs (AMD EPYC), summing to 7.3 min.", "r²SCAN relaxation, 2 runs (8 atoms): 13 s (192 k-points, 4 steps) and 21 s (432 k-points, 5 steps) on 16 vCPUs (AMD EPYC).", "r²SCAN single point with band energies (8 atoms, 200 k-points, bands at 186 k-points): 20 s on 16 vCPUs (AMD EPYC).", "Together these used 45 vCPU-minutes."]}}